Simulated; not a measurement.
{"formula": "Cs2PbZnBr6", "space_group": "Fm-3m", "property": "spin–orbit splittings at the band edges", "method": {"name": "r²SCAN with spin–orbit coupling", "program": "dft", "known_error": "In our tests on 11 semiconductors with no atom heavier than tellurium, r²SCAN's split-off energies were typically 5% under the measured ones (in Carrier and Wei, arXiv:cond-mat/0403409), while its gaps are usually too narrow, and its spin splittings have had only one test against measurement (Sakano et al., arXiv:1205.3005)."}, "notes": ["The bands, and so the gap, were made self-consistent with spin–orbit coupling, with no atom moved.", "The crystal has an inversion, which with time reversal keeps every level twofold, so no band's spins are split.", "The remaining notes are on the crystal's structure and ground state.", "Without spin–orbit coupling, the gap in r²SCAN+rVV10 of a halide of Tl or Pb is typically about 10% too narrow.", "With spin–orbit coupling a gap in r²SCAN+rVV10 is usually too narrow, so it needn't be nearer the real one than the gap without."], "values": {"r²SCAN_gap_without_the_coupling_eV": 2.17, "r²SCAN_gap_with_the_coupling_eV": 1.97, "valence_top_at": "X", "conduction_bottom_at": "L", "valence_spin_splitting_meV": 0, "valence_spin_splitting_coefficient_α_eV_Å": 0, "conduction_spin_splitting_meV": 0, "conduction_spin_splitting_coefficient_α_eV_Å": 0}, "structure": {"cell": {"a": 11.102}, "sites": [["Cs", "8c", 0.25, 0.25, 0.25], ["Pb", "4a", 0, 0, 0], ["Zn", "4b", 0.5, 0.5, 0.5], ["Br", "24e", 0.2656, 0, 0]], "relaxed_in": "r²SCAN+rVV10", "starting_structure": "a calculated one from the Alexandria database"}, "ground_state": {"method": "r²SCAN+rVV10", "program": "dft", "energy_above_hull_meV_per_atom": 48, "magnetic_order": "none"}, "notes_on_the_results": {"notes": ["Without the coupling, neither edge is a threefold level that lies clear of the other bands, so no split-off energy is given."]}, "run_times": {"this_property": ["r²SCAN single point, 2 runs (10 atoms): 10 s (3×3×3 k-mesh) and 13 s (5×5×5 k-mesh) on 4 vCPUs (Intel Xeon).", "r²SCAN single point with band energies, 4 runs (10 atoms, 3×3×3 k-mesh): from 8 s (bands at 15 k-points) to 14 s (bands at 22 k-points) on 4 vCPUs (Intel Xeon), summing to 43 s.", "r²SCAN+SOC single point with band energies (10 atoms, 3×3×3 k-mesh, with a search for the band edges over many further k-points): 8 s on 16 vCPUs (Intel Xeon).", "Together these used 6.5 vCPU-minutes."]}}